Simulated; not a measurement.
{"formula": "TeO2", "space_group": "P4_12_12", "property": "large polarons", "method": {"name": "r²SCAN, by Fröhlich's model and Feynman's solution of it, from the band masses, the Born charges and the vibrations at Γ", "program": "dft", "known_error": "In our tests on six simple semiconductors and halides, the electrons' coupling lay within 20% of the value that follows from measurements in five (listed by Devreese, arXiv:cond-mat/0004497) and was half of it in CuCl (whose measured phonon we took from memory), and holes, edges of d or f bands and compounds of Pb, Bi or Po weren't tested."}, "notes": ["Spin–orbit coupling is left out. Where the edge is made of the p, d or f levels of Te, it can change a mass severalfold, and the other values change with the mass.", "Masses are in electron masses, at the polar phonons' energy from each band edge, and α is the Fröhlich coupling. The model leaves out short-range forces, which can trap a carrier whatever its α.", "Here k is in the reciprocal vectors of the cell that is given.", "The remaining notes are on the crystal's structure and ground state.", "The gap in r²SCAN is typically 20 to 30% too narrow, by our tests."], "caution": "Some of these results are doubtful; see the notes after them.", "structure": {"cell": {"a": 4.845, "c": 7.7}, "sites": [["Te", "4a", 0.0299, 0.0299, 0], ["O", "8b", 0.1392, 0.2618, 0.1841]], "relaxed_in": "r²SCAN", "starting_structure": "a measured one from the Crystallography Open Database"}, "values": {"electron_frohlich_coupling": 2.52, "electron_polaron_binding_meV": 151, "electron_polaron_mass_m_e": 1.8, "hole_frohlich_coupling": 3.85, "hole_polaron_binding_meV": 237, "hole_polaron_mass_m_e": 6.7, "mean_longitudinal_polar_phonon_meV": 58}, "ground_state": {"method": "r²SCAN", "program": "dft", "energy_above_hull_meV_per_atom": 0, "magnetic_order": "none"}, "notes_on_the_results": {"notes": ["ε∞ is 5.01 and ε₀ is 21.2, and 1/ε∞ − 1/ε₀, as a mean over directions, is 0.152. The longitudinal polar modes that screen most lie between 27 and 99 meV. One mean stands for them only roughly.", "Electrons, at a point near k = (0.24, 0.24, 0): the conductivity mass is 1.1, and α uses ⟨√m⟩² = 1.1. Summed over the polar modes, α is 2.52, and with a mean phonon of 58 meV the length √(ħ/2mω) is 7.8 Å. The polaron is bound by 151 meV, and its mass is 1.8.", "Holes, at a point near k = (0.33, 0, 0): the conductivity mass is 2.3, and α uses ⟨√m⟩² = 2.5. Summed over the polar modes, α is 3.85, and with a mean phonon of 58 meV the length √(ħ/2mω) is 5.1 Å. The polaron is bound by 237 meV, and its mass is 6.7. With the band's anisotropy, the coupling is taken to add to the polaron's mass as α = 4.35 would in a round band. By direction and band, the masses run from about 1.3 to 4.9 or more, so one mass stands for them only roughly. So heavy a carrier, with so short a length, may really be a small polaron, which this model doesn't describe."]}, "run_times": {"this_property": ["r²SCAN DFPT Γ-point phonons, permittivity and Born charges with their ground state (12 atoms, 75 k-points, 144-point k-mesh for the field's response in a reduced basis): 4.7 min on 16 vCPUs (Intel Xeon).", "r²SCAN single point with band energies, 3 runs (12 atoms, 75 k-points): from 5 s (bands at 1 k-point) to 29 s (bands at 98 k-points) on 4 vCPUs (AMD EPYC), summing to 61 s.", "Together these used 79 vCPU-minutes."]}}